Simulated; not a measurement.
{"formula": "BaRh5Sb3", "space_group": "Cmcm", "property": "Bader charges", "method": {"name": "r²SCAN, with Bader's analysis of the density", "program": "our DFT code", "known_error": "In our tests on over 100 crystals, our DFT code's and VASP's mean charges of an element differed by 0.01 e in the median, and by about 0.3 e at most, in perchlorates, where our DFT code's match a calculation with all the electrons."}, "notes": ["Sites are numbered by element in the order of the structure's list, and are given only where an element's atoms differ by 0.05 e or more.", "A Bader charge is not an oxidation state: in a salt it's usually smaller, and in an alloy it also counts how the atoms share the space.", "Our own script averages the atoms' charges, and gives any maximum of the density on a bond between two like atoms of a non-metal or metalloid to those atoms.", "Electrons between the atoms, as in an electride, count as an atom's unless the density has a maximum there.", "The values leave out spin–orbit coupling."], "structure": {"cell": {"a": 4.183, "b": 13.375, "c": 13.176}, "sites": [["Ba", "4c", 0, 0.1766, 0.25], ["Rh", "4a", 0, 0, 0], ["Rh", "8f", 0, 0.1918, 0.5682], ["Rh", "8f", 0, 0.448, 0.1394], ["Sb", "4c", 0, 0.9051, 0.25], ["Sb", "8f", 0, 0.3794, 0.5416]], "relaxed_in": "r²SCAN", "starting_structure": "a calculated one from the Alexandria database"}, "values": {"mean_charges_e": {"Ba": 1.33, "Rh": -0.45, "Sb": 0.31}, "charges_of_unlike_sites_e": {"Rh1": -0.34, "Rh2": -0.46, "Rh3": -0.49, "Sb1": 0.21, "Sb2": 0.36}, "mean_basin_volumes_Å3": {"Ba": 26.6, "Rh": 19.0, "Sb": 20.9}}, "ground_state": {"method": "r²SCAN", "program": "our DFT code", "energy_above_hull_meV_per_atom": 0, "magnetic_order": "none"}, "run_times": {"this_property": ["Our DFT code, r²SCAN single point with Bader charges (18 atoms, 288 k-points): 24 s on 16 vCPUs (AMD EPYC)."]}}